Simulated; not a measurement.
{"formula": "Na5AmTaP4", "space_group": "Cc", "property": "orbital make-up of the electronic states", "method": {"name": "r²SCAN, with Löwdin's projections of the states", "program": "our DFT code", "known_error": "In our tests on 61 crystals, our DFT code and VASP agreed within 0.05 eV on a centre and 1 point on a share nine times in ten, but another choice of orbitals often changes a share by 10 to 60% of itself, and typically moves a centre by 0.1 eV, or by 0.3 for an early metal's d and 0.7 for a metal's p."}, "notes": ["Our DFT code projects the states on free atoms' orbitals, made orthogonal by Löwdin's method, and our own script averages over energy, so counts and shares are approximate.", "A shell's centre is the mean energy of the middle 80% of its filled states, over all its element's atoms, and its marks are the means around their 10% and 90% points. Its count includes its share of the bonds, so a formally empty shell has one too.", "In reality the 5f states of Am are much changed by spin–orbit coupling and by correlation, which are left out, so their figures are only a rough guide.", "The shares of the highest filled and the lowest empty state are means over any states that are degenerate with them. Those within 0.3 eV can differ, since a flatter band nearby can outweigh that state.", "The rest of the states lies in shells that aren't named, such as most elements' outer s, or in no orbital, as between the atoms. Most metals' empty p shells aren't projected on, so their neighbours' counts and shares take in part of that weight.", "The d shell of Am is wide enough to take in part of the neighbours' states, so its weight in the filled states can be too high.", "These states are calculated without spin–orbit coupling, which would split Ta 5d, and could mix or swap the make-up of the band edges.", "The remaining notes are on the crystal's structure and ground state.", "Nearly all the compounds of Am from which the hull is built are copies of like elements' compounds, so a missing competing phase is likelier than usual.", "A partly filled 5f shell has several states in r²SCAN, and a calculation can end in one that is up to 0.1 eV per atom above the lowest, with another gap and another ranking of the magnetic orders. In our tests against measurement, r²SCAN bound trivalent americium too weakly, by about 0.8 eV for each Am atom, and tetravalent by 0.4. So it can make americium divalent where it really isn't.", "The ground state's moments on americium are the spins alone, without the orbital moments that spin–orbit coupling brings. In trivalent americium, the usual kind, the orbital moment cancels the spin, so americium may really have no moment.", "With spin–orbit coupling a gap in r²SCAN is usually too narrow, so it needn't be nearer the real one than the gap without.", "r²SCAN can choose the wrong magnetic order, or give one to a crystal that really has none."], "caution": "The crystal's structure or ground state is in some doubt; see the notes after the results.", "structure": {"cell": {"a": 9.224, "b": 16.067, "c": 7.23, "beta": 91.58}, "sites": [["Na", "4a", 0, 0.0338, 0], ["Na", "4a", 0.0101, 0.3607, 0.3348], ["Na", "4a", 0.2267, 0.4306, 0.8038], ["Na", "4a", 0.2886, 0.0699, 0.3503], ["Na", "4a", 0.3011, 0.266, 0.5003], ["Am", "4a", 0.2079, 0.2356, 0.0094], ["Ta", "4a", 0.006, 0.1653, 0.61], ["P", "4a", 0.001, 0.3064, 0.7223], ["P", "4a", 0.0101, 0.1714, 0.2797], ["P", "4a", 0.2165, 0.0983, 0.7352], ["P", "4a", 0.2875, 0.4019, 0.1977]], "relaxed_in": "r²SCAN", "starting_structure": "a guess, made by putting other elements into another crystal's structure, with its cell estimated from like compounds, by learned potentials and a fit to DFT's volumes"}, "values": {"filled_shells": {"Am 6d": {"electrons_per_atom": 1.9, "centre_eV": null, "lower_mark_eV": null, "upper_mark_eV": -1.3}, "Am 5f": {"electrons_per_atom": 6.8, "centre_eV": -0.3, "lower_mark_eV": -0.8, "upper_mark_eV": -0.1}, "Ta 5d": {"electrons_per_atom": 3.9, "centre_eV": null, "lower_mark_eV": null, "upper_mark_eV": -2.1}, "P 3p": {"electrons_per_atom": 4.2, "centre_eV": -2.54, "lower_mark_eV": -3.8, "upper_mark_eV": -1.4}}, "shares_within_0.3_eV_of_the_valence_band_top_percent": {"Am 5f": 90, "P 3p": 6, "Ta 5d": 2, "Am 6d": 1, "the rest": 2}, "shares_within_0.3_eV_of_the_conduction_band_bottom_percent": {"Am 6d": 42, "Ta 5d": 20, "Am 5f": 17, "P 3p": 12, "the rest": 9}, "shares_of_the_highest_filled_state_percent": {"Am 5f": 77, "P 3p": 19, "Am 6d": 1, "the rest": 2}, "shares_of_the_lowest_empty_state_percent": {"Am 6d": 42, "Am 5f": 21, "Ta 5d": 19, "P 3p": 9, "the rest": 10}, "other_spins_edge_below_the_valence_band_top_eV": 1.16, "other_spins_edge_above_the_conduction_band_bottom_eV": 0.4, "top_and_bottom_have_opposite_spins": false}, "ground_state": {"method": "r²SCAN", "program": "our DFT code", "energy_above_hull_meV_per_atom": 19, "magnetic_order": "ferromagnetic", "kind_of_order_is_decided_in_this_method": false}, "notes_on_the_results": {"notes": ["Part of Am 6d lies far down, among the s bands, which pull its lower mark down to −10.0 eV, and can pull its centre too, which comes out at −3.98 eV, so neither is given as a value.", "Part of Ta 5d lies far down, among the s bands, which pull its lower mark down to −7.3 eV, and can pull its centre too, which comes out at −3.19 eV, so neither is given as a value.", "Energies are from the valence-band top, and states are counted down to −12 eV, or −17 for Am 6d, Ta 5d and P 3p. A shell may have gaps between its marks, so its centre is a mean and needn't be a level. Weight in a distant band can pull a mark far out, and the centre too.", "The remaining notes are on the crystal's structure and ground state.", "The magnetic order is undecided, since the lowest states are too close to rank with confidence.", "The gap depends on the order: in r²SCAN and on the same k-points, another state, with opposed spins and no net moment, has a gap that is 0.07 eV wider.", "In r²SCAN, a gap as narrow as this crystal's is often half the real one, or less."]}, "run_times": {"this_property": ["Our DFT code, r²SCAN single point with density of states (22 atoms, 4×4×4 k-mesh, 392-point k-mesh for the density of states, spin-polarised): 5.9 min on 16 vCPUs (Intel Xeon)."]}}